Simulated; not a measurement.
{"formula": "Ca12Ni6Ga", "space_group": "Im-3", "property": "orbital make-up of the electronic states", "method": {"name": "r²SCAN, with Löwdin's projections of the states", "program": "our DFT code", "known_error": "In our tests on 61 crystals, our DFT code and VASP agreed within 0.05 eV on a centre and 1 point on a share nine times in ten, but another choice of orbitals often changes a share by 10 to 60% of itself, and typically moves a centre by 0.1 eV, or by 0.3 for an early metal's d and 0.7 for a metal's p."}, "notes": ["Our DFT code projects the states on free atoms' orbitals, made orthogonal by Löwdin's method, and our own script averages over energy, so counts and shares are approximate.", "A shell's centre is the mean energy of the middle 80% of its filled states, over all its element's atoms, and its marks are the means around their 10% and 90% points. Its count includes its share of the bonds, so a formally empty shell has one too.", "Energies are from the Fermi level, and states are counted down to −12 eV, or −17 for Ga 4s and Ga 4p. A shell may have gaps between its marks, so its centre is a mean and needn't be a level. Weight in a distant band can pull a mark far out, and the centre too.", "Densities of states are of both spins, and are converged to about 5%, except beside narrow peaks and in dips. Those at the Fermi level are averaged over about 0.1 eV, so beside a steep edge they take in its tail.", "The rest of the states lies in shells that aren't named, such as most elements' outer s, or in no orbital, as between the atoms. Most metals' empty p shells aren't projected on, so their neighbours' counts and shares take in part of that weight.", "The empty d shell of Ca is projected on for the shares, and not for the counts.", "The d shell of Ca is wide enough to take in part of the neighbours' states, so its weight at the Fermi level can be too high.", "The remaining notes are on the crystal's structure and ground state.", "r²SCAN can give a metal moments that are too large, or that the real one lacks, and can choose the wrong order."], "values": {"filled_shells": {"Ni 3d": {"electrons_per_atom": 9.1, "centre_eV": -1.52, "lower_mark_eV": -2.3, "upper_mark_eV": -0.8}, "Ga 4s": {"electrons_per_atom": 1.7, "centre_eV": -5.53, "lower_mark_eV": -6.0, "upper_mark_eV": -2.8}, "Ga 4p": {"electrons_per_atom": 3.4, "centre_eV": -1.01, "lower_mark_eV": -2.3, "upper_mark_eV": -0.2}}, "states_at_the_fermi_level_per_eV_per_atom": 0.49, "mean_states_per_eV_per_atom_in_ranges_from_the_fermi_level": {"−1.5 to 0 eV": 1.48, "−0.3 to 0 eV": 0.54, "0 to 0.3 eV": 0.63, "0 to 1.5 eV": 0.68}, "shares_at_the_fermi_level_percent": {"Ca 3d": 39, "Ni 3d": 18, "Ga 4p": 12, "the rest": 31}, "states_at_the_fermi_level_per_eV_per_atom_of_its_element": {"Ca 3d": 0.31, "Ni 3d": 0.28, "Ga 4s": 0.012, "Ga 4p": 1.07}}, "structure": {"cell": {"a": 10.025}, "sites": [["Ca", "24g", 0, 0.184, 0.3043], ["Ni", "12e", 0.1115, 0, 0.5], ["Ga", "2a", 0, 0, 0]], "relaxed_in": "r²SCAN", "starting_structure": "a calculated one from the Alexandria database"}, "ground_state": {"method": "r²SCAN", "program": "our DFT code", "energy_above_hull_meV_per_atom": 92, "magnetic_order": "ferromagnetic"}, "notes_on_the_results": {"notes": ["Within 1.5 eV of the Fermi level the density of states, per eV and atom and averaged over about 0.1 eV, is highest (2.61) at −1.10 eV. It stays above half of that from −2.48 to −0.63 eV, which reaches beyond those 1.5 eV. Within 1.5 eV of the Fermi level it is lowest (0.46) at −0.10 eV."]}, "run_times": {"this_property": ["Our DFT code, r²SCAN single point with density of states, 2 runs (19 atoms, 5×5×5 k-mesh, 10×10×10 k-mesh for the density of states, spin-polarised): 98 s to 2.0 min each on 16 vCPUs (Intel Xeon).", "Of these, the runs added for the analysis of the shells (methods run: r²SCAN) used 26 vCPU-minutes.", "Of these, the runs added for the analysis of the Fermi level (methods run: r²SCAN) used 32 vCPU-minutes.", "A calculation may also rest on runs that weren't added for it."]}}